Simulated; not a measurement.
{"formula": "K2Li(SCN)3", "space_group": "Pna2_1", "property": "Bader charges", "method": {"name": "r²SCAN, with Bader's analysis of the density", "program": "our DFT code", "known_error": "In our tests on over 100 crystals, our DFT code's and VASP's mean charges of an element differed by 0.01 e in the median, and by about 0.3 e at most, in perchlorates, where our DFT code's match a calculation with all the electrons."}, "notes": ["A Bader charge is not an oxidation state: in a salt it's usually smaller, and in an alloy it also counts how the atoms share the space.", "Our own script averages the atoms' charges, and gives any maximum of the density on a bond between two like atoms of a non-metal or metalloid to those atoms.", "The remaining notes are on the crystal's structure and ground state.", "The gap in r²SCAN is typically 20 to 30% too narrow, by our tests."], "structure": {"cell": {"a": 12.091, "b": 9.506, "c": 8.515}, "sites": [["K", "4a", 0.1713, 0.118, 0], ["K", "4a", 0.1764, 0.1341, 0.4999], ["Li", "4a", 0.0853, 0.4655, 0.6466], ["C", "4a", 0.042, 0.7695, 0.2571], ["C", "4a", 0.1142, 0.7498, 0.7473], ["C", "4a", 0.1325, 0.4347, 0.2934], ["N", "4a", 0.0486, 0.2755, 0.7457], ["N", "4a", 0.1437, 0.4319, 0.4306], ["N", "4a", 0.161, 0.6413, 0.7407], ["S", "4a", 0.0478, 0.8988, 0.7554], ["S", "4a", 0.1155, 0.4388, 0.1038], ["S", "4a", 0.1667, 0.8319, 0.272]], "relaxed_in": "r²SCAN", "starting_structure": "a calculated one from the Materials Project"}, "values": {"mean_charges_e": {"K": 0.86, "Li": 0.9, "C": 0.53, "N": -1.5, "S": 0.09}, "mean_basin_volumes_Å3": {"K": 21.6, "Li": 3.5, "C": 11.5, "N": 21.7, "S": 32.6}}, "ground_state": {"method": "r²SCAN", "program": "our DFT code", "energy_above_hull_meV_per_atom": 59, "magnetic_order": "none"}, "run_times": {"this_property": ["Our DFT code, r²SCAN single point with Bader charges (48 atoms, 54 k-points): 33 s on 16 vCPUs (AMD EPYC)."]}}